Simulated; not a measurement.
{"formula": "La2Ni3ZnSi4", "space_group": "P-4m2", "property": "Bader charges", "method": {"name": "r²SCAN, with Bader's analysis of the density", "program": "our DFT code", "known_error": "In our tests on over 100 crystals, our DFT code's and VASP's mean charges of an element differed by 0.01 e in the median, and by about 0.3 e at most, in perchlorates, where our DFT code's match a calculation with all the electrons."}, "notes": ["Sites are numbered by element in the order of the structure's list, and are given only where an element's atoms differ by 0.05 e or more.", "A Bader charge is not an oxidation state: in a salt it's usually smaller, and in an alloy it also counts how the atoms share the space.", "Our own script averages the atoms' charges, and gives any maximum of the density on a bond between two like atoms of a non-metal or metalloid to those atoms.", "Electrons between the atoms, as in an electride, count as an atom's unless the density has a maximum there."], "structure": {"cell": {"a": 4.105, "c": 9.817}, "sites": [["La", "2g", 0, 0.5, 0.2555], ["Ni", "1a", 0, 0, 0], ["Ni", "2g", 0, 0.5, 0.6166], ["Zn", "1b", 0.5, 0.5, 0], ["Si", "1c", 0.5, 0.5, 0.5], ["Si", "1d", 0, 0, 0.5], ["Si", "2g", 0, 0.5, 0.8624]], "relaxed_in": "r²SCAN", "starting_structure": "a calculated one from the Alexandria database"}, "values": {"mean_charges_e": {"La": 1.51, "Ni": -0.65, "Zn": -0.01, "Si": -0.26}, "charges_of_unlike_sites_e": {"Ni1": -0.42, "Ni2": -0.77, "Si1": 0.0, "Si2": 0.0, "Si3": -0.52}, "mean_basin_volumes_Å3": {"La": 19.9, "Ni": 14.9, "Zn": 14.2, "Si": 16.7}}, "ground_state": {"method": "r²SCAN", "program": "our DFT code", "energy_above_hull_meV_per_atom": 4, "magnetic_order": "none"}, "run_times": {"this_property": ["Our DFT code, r²SCAN single point with Bader charges (10 atoms, 576 k-points): 61 s on 4 vCPUs (AMD EPYC)."]}}